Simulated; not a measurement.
{"title": "The binding of Mn–Ti pairs in Cu", "host": {"structure": "face-centred cubic", "space_group": "Fm-3m (225)", "sites_in_the_supercell": 108, "its_shortest_side_Å": 10.7}, "method": "Plane-wave PAW DFT in VASP 6.6.1, at 0 K and with no zero-point energy, in one periodic supercell of the ideal crystal. The learned potential PET-MAD proposed starts, and r²SCAN relaxed them. PBEsol and RPBE are single points on those structures, scaled to each one's own volume, and might themselves prefer others. All three share r²SCAN's corrections for a denser k-mesh and for elastic images. Relaxations were at a fixed lattice, at 420 eV on a 2×2×2 shifted mesh. The pairs' began shaken, and any symmetry that they nearly ended with was then made exact. The guests' values are from final single points at 500 eV, on a 4×4×4 shifted mesh, with Gaussian smearing of 0.2 eV extrapolated to none. The denser mesh is 6×6×6 shifted, with r²SCAN's density held, so VASP warns of its stress and forces, which aren't used. The potential relaxed 16 placings of the pair, and r²SCAN 3 of those: the nearest few, and the potential's lowest. So a lower form, or a bound one further apart, can have been missed. Alone, Mn and Ti were relaxed with spin. The pairs were relaxed with spin, from one set of starting moments. A run with spin began with a few cycles of PBEsol+U, which aren't meant to converge, so that its moments started full. No value has a U.", "definitions": "A binding energy is the total energy of the two lone guests' cells, less that of the pair's cell and the perfect one, so it's positive where they attract. It's corrected for each cell's elastic energy with its periodic images, by point dipoles in an anisotropic continuum, from r²SCAN's stresses and stiffness in all three methods. Each guest is on the site that r²SCAN found lowest for it alone, of those listed as tried, and may shift in a pair. Only the lowest place of each sort is given, and another, such as a second kind of void, can lie within 0.03 eV. The host lacks only the atoms that the guests replace. No further vacancy, antisite or third guest takes part, and nothing precipitates, though any of those may lie far lower. Spins are collinear, with no spin–orbit coupling. A relaxation volume is that by which the free crystal would swell, and a moment is that in the atom's own sphere. A guest's neighbours are the host's atoms up to 0.35 Å beyond its nearest. A lone guest's offset of under 0.1 Å from its site may only be left from a shaken start.", "lab_check": "Pairs of two substitutional guests narrowly missed one of our marks against measurements. For five first-neighbour pairs of In in Cu and Ag, measured by perturbed angular correlation (tabulated by Baumvol et al., Phys. Rev. B 22, 5115), r²SCAN's mean error is 0.032 eV, or 29% of their mean binding, where the mark was 30%. But its mean error in their differences is 78% of the mean difference, where the mark was 70%. The sign is right in those five, and in five of six others of In in Ag (measured by Sternik and Królas). The sixth, In–Mn, attracts in the lab, while r²SCAN finds next to no binding. No other host, and no non-metal guest, was checked.", "known_errors": "The cell's size is probably the largest error. Going from 108 to 256 atoms moved r²SCAN's binding energy of the closest pair by 0.004 eV (2%) for Al–Al in Cu and 0.005 (10%) for Cu–Cu in Al, but by 0.08 (48%) for Ti–O in Al, whose greatest fell by 0.06 (60%). So one of under about 0.1 eV may be the cell's, even where the methods agree. Relaxing at the coarser settings can leave 0.02 eV, which is 20% of a weak binding of 0.1 eV. In five cases, denser meshes moved r²SCAN's by up to 0.024 eV (at most 14% of a case's largest), and the other two methods', with the shared correction, by up to 0.04 (at most 42%). In two, a higher cutoff with harder datasets moved them by up to 0.008 eV (5%). Those tests moved a lone guest's relaxation volume by up to 1.3 Å³ (20%). A harder search with the same potential, from another seed, found no lower pair in 6 of 6 cases. All these tests were in Al or Cu, but for one of the self-consistent mesh in Mo. Halving the smearing moves a binding energy by 0.005 eV on average (5% of a weak one), and by up to 0.025. No second code has repeated these values.", "host's_volume_per_atom_Å³": {"r²SCAN": 11.39, "PBEsol": 11.31, "RPBE": 12.41}, "lone_guests_in_r²SCAN": {"Mn": {"site": "in place of Cu", "neighbours_Å": "12 Cu at 2.56", "off_its_site_Å": 0.0, "Bader_charge": 0.72, "moment_μB": 3.93, "relaxation_volume_Å³": 3.6, "principal_elastic_dipoles_eV": [3.7, 3.7, 3.7]}, "Ti": {"site": "in place of Cu", "neighbours_Å": "12 Cu at 2.57", "off_its_site_Å": 0.0, "Bader_charge": 1.39, "moment_μB": 0.0, "relaxation_volume_Å³": 5.2, "principal_elastic_dipoles_eV": [5.3, 5.3, 5.3]}}, "pairs": [{"distance_Å": 2.67, "binding_energy_eV": {"r²SCAN": -0.09, "PBEsol": -0.006, "RPBE": -0.014}, "of_which_the_corrections_eV": {"for_images": 0.008, "to_the_densest_mesh": -0.004}, "r²SCAN": {"their_sites'_distance_Å": 2.53, "shared_neighbours": 4, "change_in_relaxation_volume_Å³": -0.1, "host's_largest_move_Å": 0.07, "Mn": {"neighbours_Å": "1 Cu at 2.51, 4 Cu at 2.54, 2 Cu at 2.56, 4 Cu at 2.60", "off_its_site_Å": 0.08, "Bader_charge": 0.58, "moment_μB": 3.78}, "Ti": {"neighbours_Å": "1 Cu at 2.53, 4 Cu at 2.56, 2 Cu at 2.57, 4 Cu at 2.60", "off_its_site_Å": 0.06, "Bader_charge": 1.34, "moment_μB": -0.47}}}, {"distance_Å": 3.56, "binding_energy_eV": {"r²SCAN": 0.039, "PBEsol": 0.034, "RPBE": 0.044}, "of_which_the_corrections_eV": {"for_images": 0.007, "to_the_densest_mesh": -0.004}, "r²SCAN": {"their_sites'_distance_Å": 3.57, "shared_neighbours": 4, "change_in_relaxation_volume_Å³": 0.0, "host's_largest_move_Å": 0.06, "Mn": {"neighbours_Å": "8 Cu at 2.56, 4 Cu at 2.57", "off_its_site_Å": 0.0, "Bader_charge": 0.73, "moment_μB": 3.93}, "Ti": {"neighbours_Å": "12 Cu at 2.57", "off_its_site_Å": 0.01, "Bader_charge": 1.39, "moment_μB": -0.06}}}, {"distance_Å": 4.4, "binding_energy_eV": {"r²SCAN": 0.025, "PBEsol": 0.044, "RPBE": 0.041}, "of_which_the_corrections_eV": {"for_images": 0.007, "to_the_densest_mesh": -0.002}, "r²SCAN": {"their_sites'_distance_Å": 4.37, "shared_neighbours": 2, "change_in_relaxation_volume_Å³": -0.2, "host's_largest_move_Å": 0.05, "Mn": {"neighbours_Å": "5 Cu at 2.55, 4 Cu at 2.56, 3 Cu at 2.57", "off_its_site_Å": 0.02, "Bader_charge": 0.72, "moment_μB": 3.91}, "Ti": {"neighbours_Å": "12 Cu at 2.57", "off_its_site_Å": 0.01, "Bader_charge": 1.38, "moment_μB": -0.12}}}], "greatest_binding_energy_of_these_eV": {"r²SCAN": 0.039, "PBEsol": 0.044, "RPBE": 0.044}, "the_methods'_agreement": {"the_closest_form": "repels in r²SCAN; is within 0.02 eV of no binding in PBEsol and RPBE", "each_method's_lowest_form": "attracts in r²SCAN, PBEsol and RPBE", "methods_that_prefer_another_form_than_r²SCAN's_by_over_0.02_eV": "none"}, "pairing_constant": {"about": "The number of pairs over the product of the lone guests' numbers, all three counted per host atom, in a dilute solution at equilibrium. It's summed over the listed forms that bind, each by its number of orientations, and has no vibrational or magnetic entropy, so it's good only to an order of magnitude at best. It's less sure where a lone guest rattles on its site, as F does in Cu, whose 24 orientations could as well count as one. The guests may not move fast enough to reach it.", "log10_at_100_°C": {"r²SCAN": 1.9, "PBEsol": 2.0, "RPBE": 2.0}, "log10_at_400_°C": {"r²SCAN": 1.7, "PBEsol": 1.8, "RPBE": 1.8}}, "atoms_near_r²SCAN's_lowest_pair_Å": "Mn 0.00 0.00 0.00; Ti -3.56 0.00 0.00; Cu -1.77 1.84 0.00; Cu -1.77 0.00 1.84; Cu -1.77 -1.84 0.00; Cu -1.77 0.00 -1.84; Cu 1.81 1.81 0.00; Cu 1.81 0.00 1.81; Cu 1.81 -1.81 0.00; Cu 1.81 0.00 -1.81; Cu 0.01 1.82 1.82; Cu 0.01 -1.82 1.82; Cu 0.01 1.82 -1.82; Cu 0.01 -1.82 -1.82; Cu -5.39 1.82 0.00; Cu -5.39 0.00 1.82; Cu -5.39 -1.82 0.00; Cu -5.39 0.00 -1.82; Cu -3.58 1.82 1.82; Cu -3.58 -1.82 1.82; Cu -3.58 1.82 -1.82; Cu -3.58 -1.82 -1.82", "run_times": ["a reference's energy against its size, by r²SCAN in VASP (1 atoms): 138 s on 32 vCPUs (AMD EPYC).", "a reference's energy against its size, by PBEsol in VASP (1 atoms): 50 s on 32 vCPUs (AMD EPYC).", "a reference's energy against its size, by RPBE in VASP (1 atoms): 55 s on 32 vCPUs (AMD EPYC).", "a relaxation by r²SCAN at the quick settings, in VASP, 6 runs (108 atoms): 539 to 4,780 s each on 32 vCPUs (AMD EPYC, Intel Xeon).", "the strained host, for its stiffness, by r²SCAN in VASP, 6 runs (1 atoms): 391 to 592 s each on 32 vCPUs (AMD EPYC).", "tests of the perfect cell for a distortion and a moment, by r²SCAN in VASP (108 atoms): 4,659 s on 32 vCPUs (AMD EPYC).", "a single point by r²SCAN at the final settings, and on a denser mesh with its density held, in VASP, 6 runs (108 atoms): 1,331 to 23,946 s each on 32 vCPUs (AMD EPYC).", "a search with the learned potential PET-MAD, 3 runs: 42 to 57 s each on 8 vCPUs (AMD EPYC, Intel Xeon).", "a single point by PBEsol at the final settings, in VASP, 6 runs (108 atoms): 366 to 9,507 s each on 32 vCPUs (AMD EPYC, Intel Xeon).", "a single point by RPBE at the final settings, in VASP, 6 runs (108 atoms): 449 to 10,695 s each on 32 vCPUs (AMD EPYC)."]}